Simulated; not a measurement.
{"formula": "La6Co13Sn", "space_group": "I4/mcm", "property": "electric field gradients and quadrupole couplings", "method": {"name": "r²SCAN", "program": "dft", "known_error": "In our tests on 74 crystals, none a known magnet or with a U, 83 quadrupole couplings lay typically 10% from the measured ones, but small ones can be far off, and in four salts with nearly degenerate d orbitals Fe's Mössbauer splittings were mostly 1.6 to 3 times too large."}, "notes": ["The gradients are for atoms at rest. Vzz is the tensor's principal value of largest size. A coupling is the size of eQVzz/h, for the isotope's tabulated quadrupole moment Q (Stone, IAEA, INDC(NDS)-0833, 2021). A site's number counts its element's sites in the structure's order.", "Spin–orbit coupling is left out, which can move the gradients at and beside Sn. In our tests it moved some heavy elements' by next to nothing, and Bi's in Bi₂Se₃ by over half.", "The gradients are those of the magnetic state, whose order, uneven filling of the orbitals or slight distortion can give a site a gradient or an asymmetry that the structure's symmetry forbids. Where it makes a site's atoms differ, the largest is given. An NQR line leaves out the hyperfine field of that order, which would split it.", "The remaining notes are on the crystal's structure and ground state.", "r²SCAN puts the magnetic metals Cr, Fe and Co too low in energy beside many of their compounds, so one that has been made can seem unstable, most of all where that element is among its competing phases.", "r²SCAN can give a metal moments that are too large, or that the real one lacks, and can choose the wrong order."], "caution": "Some of these results are doubtful; see the notes after them.", "structure": {"cell": {"a": 7.942, "c": 24.147}, "sites": [["La", "8f", 0, 0, 0.1031], ["La", "16l", 0.1572, 0.6572, 0.1831], ["Co", "4d", 0, 0.5, 0], ["Co", "16k", 0.0641, 0.2094, 0], ["Co", "16l", 0.1122, 0.6122, 0.4143], ["Co", "16l", 0.1792, 0.6792, 0.0546], ["Sn", "4a", 0, 0, 0.25]], "relaxed_in": "r²SCAN", "starting_structure": "a calculated one from the Materials Project"}, "values": {"sites": {"La1": {"Vzz_1e21_V_per_m2": 1.43, "asymmetry": 0.0, "isotope": "139La", "quadrupole_coupling_size_MHz": 7.12, "highest_NQR_line_MHz": 1.53}, "La2": {"Vzz_1e21_V_per_m2": 5.63, "asymmetry": 0.52, "isotope": "139La", "quadrupole_coupling_size_MHz": 28.0, "highest_NQR_line_MHz": 5.84}, "Co1": {"Vzz_1e21_V_per_m2": 1.95, "asymmetry": 0.97, "Vzz_axis": "at right angles to c", "isotope": "59Co", "quadrupole_coupling_size_MHz": 19.8, "highest_NQR_line_MHz": 3.81}, "Co2": {"Vzz_1e21_V_per_m2": -1.92, "asymmetry": 0.24, "Vzz_axis": "at right angles to c (towards a neighbouring Co)", "isotope": "59Co", "quadrupole_coupling_size_MHz": 19.5, "highest_NQR_line_MHz": 4.15}, "Co3": {"Vzz_1e21_V_per_m2": -2.03, "asymmetry": 0.06, "Vzz_axis": "towards a neighbouring Co", "isotope": "59Co", "quadrupole_coupling_size_MHz": 20.6, "highest_NQR_line_MHz": 4.41}, "Co4": {"Vzz_1e21_V_per_m2": 3.55, "asymmetry": 0.66, "Vzz_axis": "along c (towards a neighbouring Co)", "isotope": "59Co", "quadrupole_coupling_size_MHz": 36.0, "highest_NQR_line_MHz": 7.37}, "Sn": {"Vzz_1e21_V_per_m2": -1.02, "asymmetry": 0.0}}}, "ground_state": {"method": "r²SCAN", "program": "dft", "energy_above_hull_meV_per_atom": 11, "magnetic_order": "ferromagnetic"}, "notes_on_the_results": {"notes": ["By Löwdin's projections, Co1's d orbitals hold 7.88 electrons, and dxy + dx²−y² − (dxz + dyz)/2 − dz² is +0.06, with z along the axis of Vzz; Co3's d orbitals hold 7.72 electrons, and dxy + dx²−y² − (dxz + dyz)/2 − dz² is −0.06, with z along the axis of Vzz; Co4's d orbitals hold 7.74 electrons, and dxy + dx²−y² − (dxz + dyz)/2 − dz² is +0.09, with z along the axis of Vzz. These counts move charge from anions to cations, so they compare only between sites with like neighbours, and to about 0.03 electron. A positive imbalance makes Vzz more positive, but uneven p orbitals, which aren't counted, often outweigh it.", "At La1, La2 and Sn, a coarser mesh of k-points may change the gradient by up to a quarter, or by 0.04 × 10²¹ V/m² where it is small.", "Where the asymmetry is near 1, Vzz's sign and axis say little."]}, "run_times": {"this_property": ["r²SCAN single point with electric field gradients, 2 runs (40 atoms, spin-polarised): 2.5 min (72 k-points) and 4.0 min (147 k-points) on 16 vCPUs (AMD EPYC).", "r²SCAN single point (40 atoms, 128 k-points, spin-polarised): 5.5 min on 16 vCPUs (AMD EPYC).", "Together these used 3.2 vCPU-hours."]}}